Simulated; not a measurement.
{"series": "Permittivity and gap: perovskite SrTiO₃, as a (hkl) film at −0.5% biaxial strain", "what_changes": "the film's plane", "about": "These values are gathered from the members' own records, and the series may have further members that aren't given here. A pair of members is compared in the methods that have both. The methods disagree on it if two put it in opposite orders, each by more than any stated margin, and it's otherwise too close to tell if one is within that margin. Signs are counted likewise. A percentage is null where the mean size is within the margin. Agreement between methods doesn't show that they're right.", "quantities": [{"quantity": "1000 over the static permittivity normal to the film", "methods_and_checks": ["DFT in VASP at 0 K, in small ordered cells, from structures that the learned potential PET-MAD proposed. Each functional has its own relaxations. A ferroelectric cell's permittivity is that of one frozen domain. So a dopant or strain that makes it more polar can lower it here, and yet raise it at room temperature, by bringing the Curie point nearer. No such permittivity has a check against measurements. Of the checks against measurements that bear on such cells, r²SCAN+rVV10 passed 2 and missed 3, as the members' records say. Undoped SrTiO₃ is slightly ferroelectric here in r²SCAN+rVV10 and PBEsol, but not in the LDA, so a change that undoes this can raise its permittivity. The real crystal isn't polar even when cold, because of its ions' quantum motion, which is left out here."], "members": [{"note": "By formal charges, its ions' shifts give a polarisation in µC/cm² of 7.9 in r²SCAN+rVV10, 9.8 in PBEsol and 0 in the LDA. Its own record lists a doubt.", "r²SCAN+rVV10": 4.9, "PBEsol": 5.9, "LDA": 1.1}, {"note": "By formal charges, its ions' shifts give a polarisation in µC/cm² of 4.5 in r²SCAN+rVV10, 9.6 in PBEsol and 0 in the LDA. Its own record lists a doubt.", "r²SCAN+rVV10": 1.2, "PBEsol": 1.0, "LDA": 2.2}, {"note": "By formal charges, its ions' shifts give a polarisation in µC/cm² of 0 in r²SCAN+rVV10, 9.3 in PBEsol and 0 in the LDA. In r²SCAN+rVV10 a direction is too flat to resolve, so the value may be as low as 0. Its own record lists a doubt.", "r²SCAN+rVV10": 0.1, "LDA": 2.5}]}, {"quantity": "1000 over the mean static permittivity", "methods_and_checks": ["DFT in VASP at 0 K, in small ordered cells, from structures that the learned potential PET-MAD proposed. Each functional has its own relaxations. A ferroelectric cell's permittivity is that of one frozen domain. So a dopant or strain that makes it more polar can lower it here, and yet raise it at room temperature, by bringing the Curie point nearer. No such permittivity has a check against measurements. Of the checks against measurements that bear on such cells, r²SCAN+rVV10 passed 2 and missed 3, as the members' records say. Undoped SrTiO₃ is slightly ferroelectric here in r²SCAN+rVV10 and PBEsol, but not in the LDA, so a change that undoes this can raise its permittivity. The real crystal isn't polar even when cold, because of its ions' quantum motion, which is left out here."], "members": [{"note": "By formal charges, its ions' shifts give a polarisation in µC/cm² of 7.9 in r²SCAN+rVV10, 9.8 in PBEsol and 0 in the LDA. In PBEsol a direction is too flat to resolve, so the value may be as low as 0. Its own record lists a doubt.", "r²SCAN+rVV10": 1.9, "PBEsol": 0.3, "LDA": 1.7}, {"note": "By formal charges, its ions' shifts give a polarisation in µC/cm² of 4.5 in r²SCAN+rVV10, 9.6 in PBEsol and 0 in the LDA. Its own record lists a doubt.", "r²SCAN+rVV10": 0.9, "LDA": 2.3}, {"note": "By formal charges, its ions' shifts give a polarisation in µC/cm² of 0 in r²SCAN+rVV10, 9.3 in PBEsol and 0 in the LDA. In r²SCAN+rVV10 a direction is too flat to resolve, so the value may be as low as 0. Its own record lists a doubt.", "r²SCAN+rVV10": 0.2, "LDA": 2.4}]}, {"quantity": "the permittivity between fields of ±1 MV/cm normal to the film", "methods_and_checks": ["DFT in VASP at 0 K, in small ordered cells, from structures that the learned potential PET-MAD proposed. Each functional has its own relaxations. Of the checks against measurements that bear on such cells, r²SCAN+rVV10 passed none and missed 1, as the members' records say."], "members": [{"note": "The field switches it in r²SCAN+rVV10 and PBEsol. Its own record lists a doubt.", "r²SCAN+rVV10": 252.0, "PBEsol": 270.0, "LDA": 204.0}, {"note": "The field switches it in r²SCAN+rVV10 and PBEsol. Its own record lists a doubt.", "r²SCAN+rVV10": 260.0, "PBEsol": 314.0, "LDA": 211.0}, {"note": "The field switches it in PBEsol. Its own record lists a doubt.", "r²SCAN+rVV10": 272.0, "PBEsol": 304.0, "LDA": 218.0}]}, {"quantity": "the gap, in eV", "methods_and_checks": ["DFT in VASP at 0 K, in small ordered cells, from structures that the learned potential PET-MAD proposed. Each functional has its own relaxations, but for the hybrids and any G₀W₀, which are on the r²SCAN+rVV10 structures. Of the checks against measurements that bear on such cells, HSE06 passed 1 and missed none, as the members' records say."], "members": [{"note": "Its own record lists a doubt.", "r²SCAN+rVV10": 2.39, "PBEsol": 2.04, "LDA": 2.0, "HSE06": 3.51, "dielectric-dependent hybrid": 3.43}, {"note": "Its own record lists a doubt.", "r²SCAN+rVV10": 2.35, "PBEsol": 2.04, "LDA": 1.99, "HSE06": 3.47, "dielectric-dependent hybrid": 3.38}, {"note": "Its own record lists a doubt.", "r²SCAN+rVV10": 2.33, "PBEsol": 2.03, "LDA": 1.99, "HSE06": 3.44, "dielectric-dependent hybrid": 3.35}]}]}